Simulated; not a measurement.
{"formula": "Sr3NI3", "space_group": "C2/m", "property": "electric field gradients and quadrupole couplings", "method": {"name": "r²SCAN+rVV10", "program": "dft", "known_error": "In our tests on 74 crystals, 83 quadrupole couplings of various elements lay typically 10% from the measured ones, and within 25% four times in five, though small ones can be far off."}, "notes": ["The gradients are for atoms at rest. Vzz is the tensor's principal value of largest size. A coupling is the size of eQVzz/h, for the isotope's tabulated quadrupole moment Q (Stone, IAEA, INDC(NDS)-0833, 2021). A site's number counts its element's sites in the structure's order.", "Spin–orbit coupling is left out, which can move the gradients at and beside I. In our tests it moved some heavy elements' by next to nothing, and Bi's in Bi₂Se₃ by over half.", "The remaining notes are on the crystal's structure and ground state.", "The gap in r²SCAN+rVV10 is typically 20 to 30% too narrow, by our tests."], "caution": "Some of these results are doubtful; see the notes after them.", "structure": {"cell": {"a": 9.1, "b": 13.734, "c": 8.146, "beta": 103.39}, "sites": [["Sr", "4i", 0.0937, 0, 0.3435], ["Sr", "8j", 0.209, 0.3641, 0.2303], ["N", "4i", 0.1691, 0, 0.6465], ["I", "4g", 0, 0.1753, 0], ["I", "4h", 0, 0.2648, 0.5], ["I", "4i", 0.3801, 0, 0.1547]], "relaxed_in": "r²SCAN+rVV10", "starting_structure": "a calculated one from the Open Quantum Materials Database"}, "values": {"sites": {"Sr1": {"Vzz_1e21_V_per_m2": 14.5, "asymmetry": 0.21, "isotope": "87Sr", "quadrupole_coupling_size_MHz": 107, "highest_NQR_line_MHz": 17.8}, "Sr2": {"Vzz_1e21_V_per_m2": -12.5, "asymmetry": 0.06, "isotope": "87Sr", "quadrupole_coupling_size_MHz": 92.0, "highest_NQR_line_MHz": 15.3}, "N": {"Vzz_1e21_V_per_m2": 1.72, "asymmetry": 0.2, "isotope": "14N", "quadrupole_coupling_size_MHz": 0.85, "highest_NQR_line_MHz": 0.679}, "I1": {"Vzz_1e21_V_per_m2": 3.44, "asymmetry": 0.36, "Vzz_axis": "towards a neighbouring Sr", "isotope": "127I", "quadrupole_coupling_size_MHz": 57.2, "highest_NQR_line_MHz": 16.7}, "I2": {"Vzz_1e21_V_per_m2": 8.53, "asymmetry": 0.67, "Vzz_axis": "at 43° to its shortest bond (to Sr)", "isotope": "127I", "quadrupole_coupling_size_MHz": 142, "highest_NQR_line_MHz": 39.7}, "I3": {"Vzz_1e21_V_per_m2": 4.25, "asymmetry": 0.85, "Vzz_axis": "along b", "isotope": "127I", "quadrupole_coupling_size_MHz": 70.7, "highest_NQR_line_MHz": 19.1}}}, "ground_state": {"method": "r²SCAN+rVV10", "program": "dft", "energy_above_hull_meV_per_atom": 2, "magnetic_order": "none"}, "notes_on_the_results": {"notes": ["By Löwdin's projections, I1's p orbital along the axis of Vzz holds 1.77 electrons, and the two across it 1.79 each on average; I2's p orbital along the axis of Vzz holds 1.76 electrons, and the two across it 1.79 each on average; I3's p orbital along the axis of Vzz holds 1.79 electrons, and the two across it 1.78 each on average. These counts move charge from anions to cations, so they compare only between sites with like neighbours, and to about 0.03 electron. In our tests an imbalance of under 0.2 electron followed the gradient poorly.", "Where the asymmetry is near 1, Vzz's sign and axis say little."]}, "run_times": {"this_property": ["r²SCAN+rVV10 single point with electric field gradients (14 atoms, 96 k-points): 20 s on 16 vCPUs (Intel Xeon).", "r²SCAN+rVV10 single point (14 atoms, 96 k-points): 27 s on 16 vCPUs (Intel Xeon).", "Together these used 13 vCPU-minutes."]}}